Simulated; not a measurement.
{"formula": "SnTe", "space_group": "Fm-3m", "property": "quasiparticle band gap", "method": {"name": "G₀W₀ from HSE06, without phonons or spin–orbit coupling", "program": "dft", "known_error": "We have no test from so narrow a gap in HSE06, and in our tests on six crystals whose gaps in r²SCAN are too narrow to start from, G₀W₀ from HSE06 without spin–orbit coupling was 0.1 to 0.5 eV wider than the measured gap."}, "notes": ["Spin–orbit coupling on Sn and Te can narrow the gap by tenths of an eV or more where their p or d states form a band edge, above all a degenerate one.", "The DFT code gives the quasiparticle levels, and our own scripts extrapolate them in plane waves and k-points and interpolate them onto a denser mesh of k-points.", "The remaining notes are on the crystal's structure and ground state.", "The ground state's two gaps alone don't show whether spin–orbit coupling has inverted the bands."], "caution": "Some of these results are doubtful; see the notes after them.", "values": {"band_gap_eV": 0.22, "gap_type": "direct", "valence_top_at": "L", "conduction_bottom_at": "L", "least_direct_gap_eV": 0.22, "numerical_error_eV": 0.1, "quasiparticle_weight_at_valence_top": 0.77, "quasiparticle_weight_at_conduction_bottom": 0.77, "gap_between_the_same_states_in_HSE06_eV": 0.18, "gap_between_the_same_states_with_bare_exchange_eV": 3.1, "band_gap_with_spin_orbit_eV": null}, "measured": ["The measured band gap is about 0.18 eV, at 300 K, taken here to be of the form with space group Fm-3m (quoted by Nan et al., ACS Applied Materials & Interfaces, 2023).", "A measured gap includes the effects of vibrations and of spin–orbit coupling, which usually narrow it, and an optical one is lower again by the exciton's binding. Where the gap is indirect, a value that isn't said to be direct or indirect may be the lowest direct gap.", "Measured: band gap 0.18 eV.", "Measured: band gap 0.18 eV (rock salt).", "Measured: band gap 0.18 eV (NaCl type, at L).", "Measured: band gap 0.2 eV.", "Measured: band gap 0.3 eV (rock-salt, 0 K, direct)."], "structure": {"cell": {"a": 6.33}, "sites": [["Sn", "4a", 0, 0, 0], ["Te", "4b", 0.5, 0.5, 0.5]], "relaxed_in": "r²SCAN+rVV10", "starting_structure": "a measured one from the Crystallography Open Database"}, "ground_state": {"method": "r²SCAN+rVV10", "program": "dft", "energy_above_hull_meV_per_atom": 0, "band_gap_eV": 0.0, "band_gap_with_spin_orbit_eV": 0.16, "magnetic_order": "none"}, "notes_on_the_results": {"notes": ["On 216 k-points, with the screening and the empty bands cut off at 100 eV, G₀W₀'s gap is an unconverged 0.11 eV. Extrapolating the mesh, from 128 and 216 points, changes that by −0.01 eV. Extrapolating the basis, by runs with harder PAW files and cutoffs of up to 600 eV on a coarser mesh, changes it by +0.13 eV. The numerical error is about ±0.10 eV, mostly from carrying the basis's effect from the coarser mesh to the edge states.", "A gap as narrow as HSE06's screens too strongly, and one step of GW from it is unreliable.", "Spin–orbit coupling leaves r²SCAN with a least direct gap of 0.16 eV, too narrow to rule out an inversion of the bands, so its effect isn't estimated.", "The gap with spin–orbit coupling isn't given. The coupling's effect is taken from r²SCAN's band edges, and without a hybrid the crystal has hardly any gap.", "The remaining notes are on the crystal's structure and ground state.", "The ground state's bands, in r²SCAN+rVV10, touch or overlap only slightly, and that functional can close a real gap."]}, "run_times": {"this_property": ["G₀W₀@HSE06 quasiparticle energies with their ground state, 3 runs (2 atoms, 159 bands, 100 eV screening cutoff): from 17 s (2×2×2 k-mesh) to 3.2 min (6×6×6 k-mesh) on 4 vCPUs (Intel Xeon), summing to 4.8 min.", "G₀W₀@HSE06 quasiparticle energies with their ground state, 3 runs (2 atoms, 2×2×2 k-mesh): from 25 s (623 bands, 260 eV screening cutoff) to 5.9 min (2,135 bands, 600 eV screening cutoff) on 16 vCPUs (AMD EPYC), summing to 7.6 min.", "r²SCAN+rVV10 single point with band energies (2 atoms, 7×7×7 k-mesh, bands at 20 k-points): 2 s on 4 vCPUs (Intel Xeon).", "r²SCAN single point, 2 runs (2 atoms): 1 s (5×5×5 k-mesh) and 2 s (9×9×9 k-mesh) on 4 vCPUs (Intel Xeon).", "r²SCAN single point with band energies, 5 runs (2 atoms, 7×7×7 k-mesh): from 1 s (bands at 3 k-points) to 10 s (bands at 73 k-points) on 4 vCPUs (Intel Xeon), summing to 21 s.", "r²SCAN+SOC single point with band energies (2 atoms, 6×6×6 k-mesh, with a search for the band edges): 19 s on 4 vCPUs (Intel Xeon).", "Together these used 2.4 vCPU-hours."]}}